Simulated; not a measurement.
{"formula": "Y9Ga5S21", "space_group": "R3", "property": "relaxed structure and formation energy", "method": {"name": "r²SCAN", "program": "dft", "known_error": "On compounds other than oxides and halides in our tests, it missed measured formation enthalpies by 0.06 eV per atom and volumes by 1.6% on average. Its competing phases and elements may have used any of our builds. Put on one zero, their energies agreed within 0.13 meV per atom in nine of ten, but about one magnetic run in fifty ended in another state."}, "notes": ["The hull is built from a list of measured and predicted phases of these elements, in the same method. Most of those were relaxed by a learned potential and then loosely by DFT, which in a few left the potential's cell as it was.", "In our tests the cohesive energies of 22 transition metals missed by 0.4 eV per atom on average, and a compound carries its elements' errors in proportion.", "A label such as Y1 counts that element's sites, in the structure's order.", "The formation energy is relative to hcp Y (ferromagnetic in r²SCAN, unlike the real metal; the moments lower that metal by about 40 meV per Y atom), α-Ga and orthorhombic S₈.", "Our list of phases has no other structure of this formula, so none was compared.", "The relaxed crystal is itself among the listed phases, one from the Materials Project.", "The gap in r²SCAN is typically 20 to 30% too narrow, by our tests."], "caution": "Some of these results are doubtful; see the notes after them.", "structure": {"cell": {"a": 16.74, "c": 18.359}, "sites": [["Y", "9b", 0.0195, 0.8221, 0], ["Y", "9b", 0.0238, 0.8217, 0.3199], ["Y", "9b", 0.0282, 0.8261, 0.6592], ["Y", "9b", 0.1547, 0.4647, 0.4856], ["Y", "9b", 0.1581, 0.4658, 0.1655], ["Y", "9b", 0.1572, 0.4671, 0.8279], ["Ga", "3a", 0, 0, 0.2132], ["Ga", "3a", 0, 0, 0.4105], ["Ga", "3a", 0, 0, 0.7119], ["Ga", "3a", 0, 0, 0.9097], ["Ga", "9b", 0.0018, 0.3385, 0.6847], ["Ga", "9b", 0.0041, 0.668, 0.518], ["S", "9b", 0.0012, 0.333, 0.8958], ["S", "9b", 0.0025, 0.6682, 0.3957], ["S", "9b", 0.0103, 0.8816, 0.4596], ["S", "9b", 0.0097, 0.4609, 0.4026], ["S", "9b", 0.0108, 0.8889, 0.7944], ["S", "9b", 0.0126, 0.8824, 0.142], ["S", "9b", 0.0181, 0.4667, 0.7397], ["S", "9b", 0.0237, 0.4628, 0.0705], ["S", "9b", 0.1218, 0.0111, 0.2959], ["S", "9b", 0.1259, 0.7831, 0.9061], ["S", "9b", 0.1275, 0.0079, 0.959], ["S", "9b", 0.13, 0.7741, 0.2372], ["S", "9b", 0.1315, 0.0146, 0.6409], ["S", "9b", 0.1337, 0.7821, 0.5696]], "relaxed_in": "r²SCAN", "before_relaxation": {"source": "a calculated one from the Materials Project", "space_group": "R3", "cell": {"a": 16.855, "c": 18.394}, "sites": [["Y", "9b", 0.0238, 0.8236, 0], ["Y", "9b", 0.0272, 0.8246, 0.3184], ["Y", "9b", 0.0315, 0.828, 0.6603], ["Y", "9b", 0.1578, 0.4637, 0.4844], ["Y", "9b", 0.1593, 0.4642, 0.1657], ["Y", "9b", 0.1593, 0.4655, 0.8286], ["Ga", "3a", 0, 0, 0.214], ["Ga", "3a", 0, 0, 0.4148], ["Ga", "3a", 0, 0, 0.7139], ["Ga", "3a", 0, 0, 0.9154], ["Ga", "9b", 0.0018, 0.3383, 0.6846], ["Ga", "9b", 0.0043, 0.6682, 0.5179], ["S", "9b", 0.0008, 0.3321, 0.8944], ["S", "9b", 0.0022, 0.6688, 0.3944], ["S", "9b", 0.0118, 0.882, 0.4607], ["S", "9b", 0.0127, 0.462, 0.4037], ["S", "9b", 0.0131, 0.8897, 0.7958], ["S", "9b", 0.0152, 0.8829, 0.1436], ["S", "9b", 0.0204, 0.4668, 0.7411], ["S", "9b", 0.0264, 0.4638, 0.0709], ["S", "9b", 0.1231, 0.0133, 0.2966], ["S", "9b", 0.1271, 0.7815, 0.9066], ["S", "9b", 0.1289, 0.0099, 0.9606], ["S", "9b", 0.1308, 0.7721, 0.2385], ["S", "9b", 0.1333, 0.0169, 0.6429], ["S", "9b", 0.1342, 0.7797, 0.5709]]}}, "values": {"formation_energy_eV_per_atom": -1.817, "energy_above_hull_meV_per_atom": 28, "cohesive_energy_eV_per_atom": 5.05, "band_gap_eV": 2.06, "density_g_per_cm3": 4.07, "volume_Å3_per_atom": 21.22, "magnetic_order": "none", "dimensions_of_bonding": 3, "is_polar": true, "nearest_neighbours_Å": {"Ga–S": 2.24, "Y–S": 2.73}, "neighbours": {"Y1": "8 S (7 at 2.74 to 2.98 and 1 at 3.72 Å) and 2 Ga at 3.56 and 3.63 Å [1 more S at 3.96 Å]", "Y2 and Y4": "8 S (7 at 2.74 to 3.04 and 1 at 3.45 Å) [1 more S at 3.90 to 3.95 Å]", "Y3 and Y6": "7 S at 2.73 to 3.08 Å [more S from 3.83 Å]", "Y5": "7 S at 2.74 to 2.97 Å", "Ga1 and Ga3": "6 S at 2.46 to 2.48 Å [GaS₆ octahedron, angles 86 to 95°]", "Ga2 and Ga4": "6 S (3 at 2.26 and 3 at 2.87 to 2.88 Å) [GaS₃ trigonal pyramid]", "Ga5 and Ga6": "4 S at 2.24 to 2.28 Å [GaS₄ tetrahedron, angles 101 to 118°]", "S1, S2, S3, S7, S8, S10, S11, S12 and S14": "1 Ga at 2.24 to 2.28 Å and 3 Y at 2.74 to 3.08 Å", "S4, S6 and S13": "1 Ga at 2.28 to 2.46 Å and 4 Y (3 at 2.73 to 2.99 and 1 at 3.45 to 3.72 Å)", "S5 and S9": "2 Ga (1 at 2.47 to 2.48 and 1 at 2.87 to 2.88 Å) and 3 Y at 2.75 to 2.88 Å"}, "shortest_distances_of_other_pairs_Å": {"Y–Ga": 3.3, "Ga–Ga": 3.62}, "lowest_mixture_of_other_formulas": [{"formula": "Y3GaS6", "space_group": "Cmc2_1", "share_of_atoms": 0.857, "formation_energy_eV_per_atom": -2.017, "structure_is_from": "the Materials Project"}, {"formula": "Ga2S3", "space_group": "Cc", "share_of_atoms": 0.143, "formation_energy_eV_per_atom": -0.813, "structure_is_from": "the Materials Project"}], "energy_above_that_mixture_meV_per_atom": 28}, "notes_on_the_results": {"notes": ["DFT reaches this structure both by itself and after a learned potential has taken the relaxation's first steps. No distortion of lower symmetry was looked for, except any that an order of spins or orbitals brings, so the crystal may be unstable against one.", "Through its 7 to 8 S, each Y shares faces with 0 to 2 Y and 0 to 2 Ga, edges with 3 to 5 Y and 1 to 2 Ga, and corners with 4 to 7 Y and 2 to 4 Ga. Through its 4 to 6 S, each Ga shares faces with 0 to 6 Y and 0 to 1 Ga, edges with 0 to 3 Y, and corners with 3 to 7 Y.", "No moments survive from a start with parallel spins.", "Whether the band gap is direct is left open, since the calculated cell is nearly 3 copies of a smaller one, whose bands it folds together."]}, "run_times": {"relaxation_and_ground_state": ["The learned potential PET-MAD, first guess at the structure, which DFT may not use (70 atoms): 23 s on 4 vCPUs (AMD EPYC).", "r²SCAN single point, 3 runs (70 atoms): from 57 s (2×2×2 k-mesh, spin-polarised) to 96 s (32 k-points) on 4 vCPUs, summing to 3.8 min.", "r²SCAN relaxation, 2 runs (70 atoms, 2×2×2 k-mesh): 50 s (5 steps) and 70 s (8 steps) on 4 vCPUs (AMD EPYC).", "r²SCAN single point with band energies, 2 runs (70 atoms, 2×2×2 k-mesh): 49 s (bands at 11 k-points) and 83 s (bands at 29 k-points) on 16 vCPUs.", "r²SCAN single point with band energies (70 atoms, 2×2×2 k-mesh, bands at 7 k-points): 93 s on 4 vCPUs (Intel Xeon 6975P-C).", "Together these used 66 vCPU-minutes."]}}